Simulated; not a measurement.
{"subject": "Diffusion of one Re adatom on bare ZrN(100)", "series": ["Adatoms on bare ZrN(100), in which the adatom changes", "Re adatoms on bare faces of compounds and semiconductors, in which the substrate changes"], "substrate": "The cell has Zr₃₆N₃₆ and one adatom, in 9.71 × 9.71 Å at 90°, and is 22.4 Å high. The slab was cut from the bulk crystal, with 4 atomic layers. The lowest 2 are held at the bulk's places. Its lattice constants are r²SCAN+rVV10's. The clean slab was relaxed in each semilocal method, also from one random shake, which found nothing lower by over 0.02 eV.", "method": {"r²SCAN+rVV10": "Plane-wave PAW in the DFT code, with a cutoff of 510 eV (the middle of a smooth one), 3 × 3 k-points centred on Γ, Gaussian smearing of 0.15 eV extrapolated to zero, and a dipole correction. Spin is collinear, with a free moment. Each site and saddle is converged to 0.03 eV/Å on DFT's own forces, and each saddle's DFT curvature along its path is negative or nearly zero, unless a doubt says otherwise. Forces had an SCF tolerance of 1e-6 eV an atom, which is looser than the default. Each energy had the default, and the program's search for lower electronic states.", "rev-vdW-DF2": "Converged in the same way in the same cell, with a cutoff of 510 eV. Its points began at r²SCAN+rVV10's, and it had no search of its own for other sites or paths.", "RPBE": "Converged in the same way in the same cell, with a cutoff of 510 eV. Its points began at r²SCAN+rVV10's, and it had no search of its own for other sites or paths.", "search": "The learned potential PET-MAD-S v1.6.0 and then PET-OMat-S v1.0.0, corrected to this case's 26 r²SCAN+rVV10 points, proposed the structures. From 6 unlike places it found 1 site and traced 1 path between sites. Exchange with the surface's atoms isn't covered. Every energy here is DFT's, but which sites a saddle joins, and the stability of each point in other directions, rest on that corrected potential.", "left_out": "The energies have no zero-point or thermal part, and no spin–orbit coupling. The cell is neutral, and the surface has no defects but those named."}, "known_errors": ["Against 87 measured barriers on flat faces, mostly of metals, r²SCAN+rVV10's median error is 26% (0.08 eV), more often too high than too low, which misses our mark of 20%. Between cases that share an adatom or a substrate and differ by over 0.1 eV, it has the right order in 169 of 186 pairs, with a mean error of 47% of the mean difference. The measurements have errors too, and those of different laboratories sometimes differ severalfold. Only 9 of them aren't on metals (Ge(001), Si(001), TiO2(110), graphene), and there the median error is 31% (0.09 eV), or 26% in PBEsol.", "Against 26 measured adsorption energies of metal atoms, nearly all on metals, r²SCAN+rVV10's median error is 26% (0.53 eV; always guessing the measured median gives 15%), and it binds too strongly in 21. That misses our mark of 10%.", "A harder search from other starts, begun on another potential, was made for 19 random cases of this sort (4 slower ones, on the less symmetric faces above all, had not ended, and may do worse). It changed 1 of 18 barriers by over 0.03 eV (+0.12 eV), and 3 more had a value in only one of the searches. Rearranged structures are only met by chance, and it met one over 0.1 eV below the usual search's lowest in 4 of those cases. In one its lowest site was 0.1 eV (3%) lower.", "Thicker or wider slabs of this sort weren't tried with an adatom."], "meanings": "An adsorption energy is from the clean slab and the free atom, and is negative where the atom binds. A barrier for hopping is the highest saddle on the lowest route that was found from the adatom's lowest site to a copy of it, less that site's energy. A structure counts as rearranged, and not as a site, if an atom of the slab has left its place, or if the adatom lies over 2 Å below where it would touch the slab from above (by covalent radii).", "doubts": ["Some of these results are doubtful; see the notes after them."], "energies_eV": {"barrier for hopping, in the easiest direction": {"r²SCAN+rVV10": 1.521, "rev-vdW-DF2": 1.789, "RPBE": 1.508}, "adsorption energy": {"r²SCAN+rVV10": -4.14, "rev-vdW-DF2": -4.392, "RPBE": -3.39}}, "agreement_between_methods": ["The barrier for hopping spans 0.281 eV among these 3 methods, or 17% of their mean size.", "The adsorption energy spans 1.002 eV among these 3 methods, or 25% of their mean size.", "They agree on the sign of each energy that more than one of them gives."], "rates_per_second": {"about": "At 25, 100, 250 and 400 °C, for crossing one copy of that saddle from the site that its barrier counts from, by transition-state theory with no tunnelling or recrossing. Every method takes r²SCAN+rVV10's prefactors, which treat the adatom alone, on a held slab, as a quantum harmonic oscillator. The prefactors haven't been checked against measurements, and an error of 0.1 eV in a barrier changes a rate 49-fold at 25 °C and 5.6-fold at 400 °C.", "hopping, in the easiest direction": {"prefactor": "3.9e12, 3.8e12, 3.8e12, 3.8e12 (from vibrations of 1.9, 2.0 and 5.9 THz at the site, and 2.4 and 2.5 THz across the saddle)", "r²SCAN+rVV10": "7.6e-14, 1.1e-8, 8.4e-3, 1.5e1", "rev-vdW-DF2": "2.2e-18, 2.6e-12, 2.2e-5, 1.5e-1", "RPBE": "1.3e-13, 1.6e-8, 1.1e-2, 1.9e1", "fastest_over_slowest": "5.6e4, 6.2e3, 5.1e2, 1.3e2"}}, "routes_in_r²SCAN+rVV10": {"barrier for hopping, in the easiest direction": "Routes of this height span the whole plane. On the corrected potential one of them has 1 move, of 3.2 Å, and advances by (-3.2, 0.0) Å."}, "sites_and_saddles_in_r²SCAN+rVV10": {"lowest site": {"nearest_neighbours_A": "1 N at 1.94, 4 Zr at 2.82", "height_over_the_clean_slab's_outermost_atom_A": 1.67, "most_displaced_atom_of_the_slab": "N, by 0.27 Å", "adatom's_Bader_charge_e": -0.81, "adatom's_Hirshfeld_moment_muB": 0.6, "cell's_moment_muB": 0.73, "change_in_the_work_function_eV": 0.41, "atoms_around_the_adatom_A": "Re 0.00 0.00 0.00; N 0.00 0.00 -1.94; Zr -1.61 -1.61 -1.67; Zr 1.61 -1.61 -1.67; Zr -1.61 1.61 -1.67; Zr 1.61 1.61 -1.67; N 0.00 -3.28 -1.74; N -3.28 0.00 -1.74; N 3.28 0.00 -1.74; N 0.00 3.28 -1.74; Zr 0.00 0.00 -4.01"}, "saddle of the hop": {"energy_over_the_lowest_site_eV": 1.521, "nearest_neighbours_A": "2 Zr at 2.64", "height_over_the_clean_slab's_outermost_atom_A": 2.08, "most_displaced_atom_of_the_slab": "Zr, by 0.15 Å", "adatom's_Bader_charge_e": -0.62, "adatom's_Hirshfeld_moment_muB": 3.0, "cell's_moment_muB": 3.48, "change_in_the_work_function_eV": 0.94, "adatom's_rough_share_of_the_motion_along_the_path": 0.97, "atoms_around_the_adatom_A": "Re 0.00 0.00 0.00; Zr 0.00 1.64 -2.07; Zr 0.00 -1.64 -2.07; N 1.69 0.00 -2.16; N -1.69 0.00 -2.16; N 1.62 -3.26 -2.11; N -1.62 -3.26 -2.11; N 1.62 3.26 -2.11; N -1.62 3.26 -2.11; Zr 3.24 -1.63 -2.20; Zr 3.24 1.63 -2.20; Zr -3.24 1.63 -2.20; Zr -3.24 -1.63 -2.20"}}, "clean_surface": {"work_function_eV": {"r²SCAN+rVV10": 2.27, "rev-vdW-DF2": 2.72, "RPBE": 2.16}, "top_layer's_d_band_centre_from_the_Fermi_level_eV": {"r²SCAN+rVV10": {"Zr": 1.39}}}, "free_atom": {"moment_muB": {"r²SCAN+rVV10": 5.0, "rev-vdW-DF2": 5.0, "RPBE": 5.0}}, "notes_on_the_results": {"doubts": ["For the lowest site, saddle of the hop and clean slab, the program warned in r²SCAN+rVV10 that some electron density remains in the middle of the vacuum.", "For the lowest site, saddle of the hop and clean slab, the program warned in rev-vdW-DF2 that some electron density remains in the middle of the vacuum.", "For the lowest site, saddle of the hop and clean slab, the program warned in RPBE that some electron density remains in the middle of the vacuum."]}, "run_times": ["r²SCAN+rVV10 relaxation of a clean slab (72 atoms): 314 s on 16 vCPUs (AMD EPYC).", "search for sites and paths on the learned potential PET-MAD-S v1.6.0 (73 atoms): 44 s on 8 vCPUs (Intel Xeon).", "r²SCAN+rVV10 single points that steer the search in the DFT code, 3 runs (73 atoms): 19 to 24 s each on one H100.", "search for sites and paths on the learned potential PET-MAD-S v1.6.0, corrected to the DFT points so far (73 atoms): 192 s on 8 vCPUs (AMD EPYC).", "r²SCAN+rVV10 points that settle a minimum, and its search for lower states, in the DFT code (73 atoms): 39 s on one H100.", "r²SCAN+rVV10 points that settle a saddle, and its search for lower states, in the DFT code, 2 runs (73 atoms): 76 to 162 s each on one H100.", "search for sites and paths on the learned potential PET-OMat-S v1.0.0, corrected to the DFT points so far, 2 runs (73 atoms): 72 to 177 s each on 8 vCPUs (AMD EPYC).", "r²SCAN+rVV10 single point of a clean slab, with the search for lower states, in the DFT code (72 atoms): 300 s on 16 vCPUs (AMD EPYC).", "r²SCAN+rVV10 states of a free atom in the DFT code (1 atoms): 32 s on 8 vCPUs (AMD EPYC).", "r²SCAN+rVV10 single points for the adatom's vibrations in the DFT code, 2 runs (73 atoms): 51 to 56 s each on one H100.", "rev-vdW-DF2 relaxation of a clean slab, 2 runs (72 atoms): 18 to 188 s each on 16 vCPUs (AMD EPYC).", "rev-vdW-DF2 single point of a clean slab, with the search for lower states, in the DFT code (72 atoms): 168 s on 16 vCPUs (AMD EPYC).", "rev-vdW-DF2 states of a free atom in the DFT code (1 atoms): 25 s on 8 vCPUs (AMD EPYC).", "rev-vdW-DF2 points that settle a minimum, and its search for lower states, in the DFT code (73 atoms): 46 s on one H100.", "rev-vdW-DF2 points that settle a saddle, and its search for lower states, in the DFT code (73 atoms): 53 s on one H100.", "RPBE relaxation of a clean slab, 2 runs (72 atoms): 15 to 161 s each on 16 vCPUs (AMD EPYC).", "RPBE single point of a clean slab, with the search for lower states, in the DFT code (72 atoms): 232 s on 16 vCPUs (AMD EPYC).", "RPBE states of a free atom in the DFT code (1 atoms): 13 s on 8 vCPUs (AMD EPYC).", "RPBE points that settle a minimum, and its search for lower states, in the DFT code (73 atoms): 31 s on one H100.", "RPBE points that settle a saddle, and its search for lower states, in the DFT code (73 atoms): 107 s on one H100."]}